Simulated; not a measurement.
{"formula": "Ca4La2Sb3O2", "space_group": "I4/mmm", "property": "electric field gradients and quadrupole couplings", "method": {"name": "r²SCAN+rVV10", "program": "dft", "known_error": "In our tests on 74 crystals, 83 quadrupole couplings of various elements lay typically 10% from the measured ones, and within 25% four times in five, though small ones can be far off."}, "notes": ["The gradients are for atoms at rest. Vzz is the tensor's principal value of largest size. A coupling is the size of eQVzz/h, for the isotope's tabulated quadrupole moment Q (Stone, IAEA, INDC(NDS)-0833, 2021). A site's number counts its element's sites in the structure's order.", "Spin–orbit coupling is left out, which can move the gradients at and beside Sb. In our tests it moved some heavy elements' by next to nothing, and Bi's in Bi₂Se₃ by over half."], "caution": "Some of these results are doubtful; see the notes after them.", "structure": {"cell": {"a": 4.71, "c": 25.605}, "sites": [["Ca", "8g", 0, 0.5, 0.0817], ["La", "4e", 0, 0, 0.3081], ["Sb", "2a", 0, 0, 0], ["Sb", "4e", 0, 0, 0.1754], ["O", "4e", 0, 0, 0.4001]], "relaxed_in": "r²SCAN+rVV10", "starting_structure": "a calculated one from the Alexandria database"}, "values": {"sites": {"Ca": {"Vzz_1e21_V_per_m2": -2.86, "asymmetry": 0.44, "isotope": "43Ca", "quadrupole_coupling_size_MHz": 2.83, "highest_NQR_line_MHz": 0.594}, "La": {"Vzz_1e21_V_per_m2": -11.7, "asymmetry": 0.0, "isotope": "139La", "quadrupole_coupling_size_MHz": 58.4, "highest_NQR_line_MHz": 12.5}, "Sb1": {"Vzz_1e21_V_per_m2": 3.76, "asymmetry": 0.0, "Vzz_axis": "along c", "isotope": "121Sb", "quadrupole_coupling_size_MHz": 49.3, "highest_NQR_line_MHz": 14.8}, "Sb2": {"Vzz_1e21_V_per_m2": 0.4, "asymmetry": 0.0, "Vzz_axis": "along c (towards a neighbouring La)", "isotope": "121Sb", "quadrupole_coupling_size_MHz": 5.24, "highest_NQR_line_MHz": 1.57}, "O": {"Vzz_1e21_V_per_m2": -1.31, "asymmetry": 0.0, "isotope": "17O", "quadrupole_coupling_size_MHz": 0.813, "highest_NQR_line_MHz": 0.244}}}, "ground_state": {"method": "r²SCAN+rVV10", "program": "dft", "energy_above_hull_meV_per_atom": 18, "magnetic_order": "none"}, "notes_on_the_results": {"notes": ["At Sb2, a coarser mesh of k-points changes the gradient by 24%.", "By Löwdin's projections, Sb1's p orbital along the axis of Vzz holds 1.38 electrons, and the two across it 1.45 each on average; Sb2's p orbital along the axis of Vzz holds 1.38 electrons, and the two across it 1.33 each on average. These counts move charge from anions to cations, so they compare only between sites with like neighbours, and to about 0.03 electron. In our tests an imbalance of under 0.2 electron followed the gradient poorly.", "At Ca, La and O, a coarser mesh of k-points may change the gradient by up to a quarter, or by 0.04 × 10²¹ V/m² where it is small."]}, "run_times": {"this_property": ["r²SCAN+rVV10 single point with electric field gradients (11 atoms, 675 k-points): 15 s on 16 vCPUs (AMD EPYC).", "r²SCAN+rVV10 single point with electric field gradients (11 atoms, 324 k-points): 42 s on 4 vCPUs (AMD EPYC).", "r²SCAN+rVV10 single point (11 atoms, 324 k-points): 51 s on 4 vCPUs (AMD EPYC).", "Together these used 10 vCPU-minutes."]}}